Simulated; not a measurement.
{"formula": "KMnScTe3", "space_group": "Cmcm", "property": "altermagnetism and spin splitting", "method": {"name": "r²SCAN+rVV10", "program": "dft", "known_error": "Its classing of a given order agreed with a second analysis for all 137 antiferromagnets in our tests, so it is as sure as the calculated order and structure."}, "notes": ["In the calculated order, spins are opposed in all of the Mn–Mn pairs at 4.25 Å and in none at 5.73 Å. The real crystal's pattern can be another.", "The values leave out spin–orbit coupling.", "The remaining notes are on the crystal's structure and ground state.", "Without a U, the gap in r²SCAN+rVV10 of a compound with moments on an open d shell can be several times too narrow.", "With spin–orbit coupling a gap in r²SCAN+rVV10 is usually too narrow, so it needn't be nearer the real one than the gap without.", "r²SCAN+rVV10 can choose the wrong magnetic order, or give one to a crystal that really has none."], "caution": "The crystal's structure or ground state is in some doubt; see the notes after the results.", "values": {"is_altermagnet": false, "largest_spin_moment_within_a_sphere_μB": 4.17}, "structure": {"cell": {"a": 4.251, "b": 15.453, "c": 11.229}, "sites": [["K", "4c", 0, 0.2484, 0.25], ["Mn", "4c", 0, 0.5368, 0.25], ["Sc", "4a", 0, 0, 0], ["Te", "4c", 0, 0.9297, 0.25], ["Te", "8f", 0, 0.3716, 0.5495]], "relaxed_in": "r²SCAN+rVV10", "starting_structure": "a calculated one from the Alexandria database"}, "ground_state": {"method": "r²SCAN+rVV10", "program": "dft", "energy_above_hull_meV_per_atom": 0, "magnetic_order": "antiferromagnetic"}, "notes_on_the_results": {"notes": ["It isn't an altermagnet, since a translation takes one spin's atoms to the other's, which makes the two spins' bands the same at every k-point. None of the orders that were searched is one.", "The remaining notes are on the crystal's structure and ground state.", "The ground state's band edges weren't searched for again with spin–orbit coupling, so its gap with that may be too wide."]}}